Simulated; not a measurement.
{"material": "amorphous SiO₂/largely crystalline HfO₂ with an oxide layer of 50% Pa and 50% Ta, at 3.6×10¹⁴ cations/cm²", "family": "thinner and thicker dipole layers between amorphous silica and largely crystalline hafnia", "design": {"dopant": "Ta", "codopant": "Pa", "share": 50, "cations": 4}, "added_cations_1e14_per_cm2": {"Pa": 1.81, "Ta": 1.81}, "method": "Learned potentials made this structure. NEP89 quenched the two films, and PET-MAD relaxed them, and then, with every mass set to 25 u, melted the middle of the stack at 5000 K, held it at 3200 K for 4.5 ps, cooled it to 1400 K in 9 ps and then to 100 K, and relaxed it. r²SCAN at 500 eV (PAW, Γ point, dipole correction) then relaxed it for up to 12 steps, towards 0.12 eV/Å. Atoms tagged 0 stayed where the potentials put them, and those tagged 2 moved as one body. The undoped stacks' and crystalline oxides' values were calculated beforehand in the DFT code, with the same PAW files. A threshold shift is the vacuum step of a blank, which is the same stack with a layer of HfO₂, less this stack's. The blank's layer has as many cations as this one. What HSE06 adds to the blank is taken from a blank with eight. No cell was tested for whether bonds still join the silica to the hafnia.", "check_against_measurements": "At this dose the method failed its check. With La, Al and Y, mean shifts from the blank were 0.165 V off, where predicting no shift gives 0.166, though the three came out in the measured order. From the stack with no layer, which wasn't the check's zero, they were 0.05 V off. The measured values were interpolated or scaled from other doses, and the other elements and quantities are unchecked at this one. No measured shift was compared for Pa. Measured with Ta alone, in other stacks: about +0.1 V from a cap of unknown dose (Sato et al., VLSI Symposium 2008).", "limits": "There is no silicon channel, gate metal or fixed charge, and the layer was put at the interface by hand. The potentials have no explicit long-range electrostatics. PET-MAD's energies favour large dipoles more than r²SCAN's do, so it probably exaggerates differences between layers. The slab's free faces can set its gap. The melt's height is fixed by an assumed volume for each oxide, which the added thickness mostly repeats.", "note": "This is one small glass. Its step scatters from glass to glass by 0.6 to 1.2 V, depending on the layer, so only the mean of many is a prediction. A state's shares are as the DFT code divides it among the atoms, and another division would give other shares.", "zero_of_the_shifts": "The blank only adds HfO₂ to HfO₂, which should shift nothing, yet its vacuum step lies 0.21 ± 0.05 V from that of the stack with no layer, for an unknown cause. So the zero of these shifts is unsure by about that much, and those from the blank were mostly more negative than the measured ones.", "threshold_shift_of_all_cells_V": {"mean": -0.216, "standard_error": 0.064, "cells": 125, "mean_from_the_stack_with_no_layer": -0.003}, "r2SCAN": {"vacuum_step_hafnia_less_silica_eV": -1.025, "slab_gap_eV": 2.947, "highest_filled_state_shares": {"O": 0.95, "Si": 0.0, "Hf": 0.04, "Pa": 0.01, "Ta": 0.0}, "lowest_empty_state_shares": {"O": 0.09, "Si": 0.0, "Hf": 0.01, "Pa": 0.9, "Ta": 0.0}, "threshold_shift_V": -0.642, "largest_force_left_eV_per_angstrom": 0.113, "dopants": {"Pa": {"effective_coordination_number": 5.82, "oxygen_bond_angstrom": 2.233, "share_of_its_oxygens_on_Si": 0.0, "share_of_its_oxygens_on_Hf": 0.75}, "Ta": {"effective_coordination_number": 4.56, "oxygen_bond_angstrom": 1.918, "share_of_its_oxygens_on_Si": 0.22, "share_of_its_oxygens_on_Hf": 0.56}}, "Si_O_Si_bridges": 46, "oxygens_on_one_Si": 4, "O_O_bonds": 0}, "structure_from_the_learned_potentials": {"cell_angstrom": [10.5, 10.5, 28.0], "elements": "O O O Si O O Si O O Si Si Si O O Si Si O Si O Si O Si Si Si O O Si O Si O O O Si Si O O Si O O Si O O Si O O O O O O O O O O Si O Si Si O O Si O O O O O O O O Si O O O O O O O Hf Hf Hf Hf Hf Hf O Hf O Hf O O O O Hf O Hf O O O Hf O O Hf O O O O O O Hf Hf O O O O Hf Hf O O O O O O O O O O Hf O O O O O Hf Hf Hf Hf O Hf O Hf O O O O O Hf O O O O Pa O Ta O O O O Pa Ta O", "tags": "10010000100000111011110111110010001010000100001011110011000110000111010121122221211111121222112222112211111121212121211121222121221122221212122111111111111111", "positions_angstrom": [[1.398, 10.069, 12.465], [1.394, 6.51, 7.398], [8.62, 4.161, 5.141], [0.465, 6.318, 11.126], [8.257, 10.079, 8.68], [5.277, 7.773, 5.612], [3.845, 8.242, 6.18], [9.301, 0.424, 6.579], [3.398, 6.246, 16.629], [4.896, 7.31, 8.891], [1.675, 0.043, 8.766], [8.517, 4.153, 8.269], [9.757, 8.275, 7.312], [2.667, 0.768, 7.729], [8.424, 10.077, 10.285], [7.009, 2.053, 10.944], [5.81, 2.449, 11.973], [6.628, 7.547, 6.466], [3.902, 6.479, 9.9], [2.779, 10.283, 11.695], [4.099, 2.34, 9.972], [9.018, 8.339, 12.405], [4.367, 3.67, 6.183], [4.292, 7.55, 11.168], [9.865, 0.182, 10.771], [8.024, 4.902, 12.641], [8.704, 4.38, 11.242], [10.241, 7.303, 12.201], [2.022, 5.938, 6.015], [6.277, 7.185, 8.033], [8.362, 8.596, 10.938], [3.202, 4.806, 6.049], [3.911, 0.792, 6.719], [8.727, 9.536, 7.23], [6.564, 2.503, 9.443], [3.847, 7.892, 7.784], [10.455, 0.266, 12.294], [3.892, 2.138, 5.761], [4.679, 3.568, 7.773], [0.535, 7.675, 8.118], [0.061, 2.708, 6.309], [8.397, 2.788, 11.298], [7.195, 4.681, 5.811], [7.486, 8.92, 6.398], [1.434, 8.998, 8.362], [0.747, 5.16, 5.299], [0.105, 1.767, 12.802], [3.81, 9.864, 5.938], [0.319, 7.01, 9.643], [7.242, 0.462, 10.944], [7.898, 7.818, 13.418], [3.562, 1.106, 12.233], [7.202, 4.192, 7.349], [10.064, 4.243, 5.96], [2.945, 5.565, 14.224], [3.181, 5.387, 12.608], [5.148, 2.332, 8.701], [7.341, 6.294, 5.75], [0.371, 0.977, 8.565], [4.212, 2.466, 11.599], [2.387, 0.1, 10.175], [2.702, 7.331, 5.426], [9.688, 4.899, 7.412], [8.979, 2.593, 8.385], [5.714, 4.137, 5.333], [1.957, 6.012, 11.716], [3.561, 3.866, 12.16], [8.212, 4.823, 9.728], [9.943, 1.676, 7.434], [4.675, 0.664, 17.932], [5.21, 1.019, 7.714], [3.527, 8.841, 11.774], [9.864, 0.776, 22.859], [1.118, 4.371, 16.994], [9.821, 9.272, 19.053], [1.115, 3.17, 20.843], [2.868, 4.587, 21.325], [1.115, 1.924, 22.431], [8.121, 7.169, 22.434], [4.387, 5.841, 18.43], [6.367, 4.588, 21.324], [9.808, 5.579, 16.803], [8.301, 6.085, 18.246], [10.013, 0.173, 17.459], [0.437, 7.008, 17.547], [2.835, 4.292, 15.942], [2.657, 2.181, 17.67], [8.126, 8.418, 20.852], [8.307, 6.206, 15.449], [1.117, 5.697, 21.044], [9.868, 9.833, 21.337], [1.118, 8.419, 20.851], [1.134, 3.224, 18.714], [6.075, 4.67, 19.237], [9.871, 8.465, 22.814], [2.866, 8.467, 22.807], [8.116, 1.922, 22.429], [2.865, 3.22, 22.8], [6.402, 3.794, 15.063], [4.619, 9.115, 18.689], [9.866, 3.218, 22.805], [4.616, 0.449, 21.041], [8.548, 3.884, 16.789], [6.525, 9.592, 19.244], [1.329, 9.653, 17.203], [4.077, 8.903, 16.774], [7.906, 3.998, 18.624], [3.736, 7.644, 15.254], [4.618, 5.701, 21.036], [8.244, 8.561, 16.833], [6.364, 3.218, 22.795], [2.991, 4.323, 19.245], [2.864, 9.835, 21.334], [1.357, 8.29, 18.724], [2.871, 6.024, 22.853], [3.128, 7.284, 18.972], [8.118, 0.445, 21.045], [9.931, 4.334, 19.167], [6.766, 9.944, 15.024], [0.423, 1.037, 15.821], [2.866, 0.779, 22.856], [8.246, 0.826, 16.808], [1.114, 0.447, 21.046], [4.614, 3.175, 20.841], [6.366, 9.836, 21.333], [6.54, 2.506, 18.014], [6.368, 6.025, 22.852], [10.122, 4.532, 14.836], [8.122, 3.17, 20.843], [8.119, 5.698, 21.041], [0.17, 2.55, 14.587], [4.582, 2.601, 18.59], [4.615, 1.925, 22.425], [4.619, 7.171, 22.431], [9.867, 6.023, 22.857], [9.868, 4.584, 21.329], [2.88, 9.395, 14.691], [1.118, 7.17, 22.436], [2.805, 9.784, 19.308], [6.369, 8.467, 22.805], [5.819, 7.318, 18.362], [4.617, 8.423, 20.849], [6.364, 0.778, 22.854], [7.809, 8.018, 18.704], [5.442, 8.204, 10.195], [8.524, 2.52, 14.491], [5.658, 7.351, 15.116], [9.478, 9.742, 13.115], [6.658, 1.609, 15.87], [10.254, 4.852, 11.224], [7.31, 8.185, 15.173], [10.469, 1.648, 18.59], [4.618, 1.426, 15.323], [2.188, 2.796, 14.833], [4.4, 6.51, 12.416], [2.909, 0.419, 16.141], [8.066, 4.416, 14.534], [4.448, 4.037, 17.15]]}, "structure_after_r2SCAN": {"cell_angstrom": [10.5, 10.5, 28.0], "elements": "O O O Si O O Si O O Si Si Si O O Si Si O Si O Si O Si Si Si O O Si O Si O O O Si Si O O Si O O Si O O Si O O O O O O O O O O Si O Si Si O O Si O O O O O O O O Si O O O O O O O Hf Hf Hf Hf Hf Hf O Hf O Hf O O O O Hf O Hf O O O Hf O O Hf O O O O O O Hf Hf O O O O Hf Hf O O O O O O O O O O Hf O O O O O Hf Hf Hf Hf O Hf O Hf O O O O O Hf O O O O Pa O Ta O O O O Pa Ta O", "tags": "10010000100000111011110111110010001010000100001011110011000110000111010121122221211111121222112222112211111121212121211121222121221122221212122111111111111111", "positions_angstrom": [[1.361, 10.068, 12.451], [1.394, 6.51, 7.398], [8.62, 4.161, 5.141], [0.403, 6.266, 11.084], [8.257, 10.079, 8.68], [5.277, 7.773, 5.612], [3.845, 8.242, 6.18], [9.301, 0.424, 6.579], [2.992, 6.04, 16.568], [4.896, 7.31, 8.891], [1.675, 0.043, 8.766], [8.517, 4.153, 8.269], [9.757, 8.275, 7.312], [2.667, 0.768, 7.729], [8.391, 10.012, 10.284], [6.997, 2.009, 10.924], [5.788, 2.411, 11.94], [6.628, 7.547, 6.466], [3.904, 6.414, 9.844], [2.749, 10.208, 11.686], [4.084, 2.296, 9.949], [8.935, 8.233, 12.39], [4.367, 3.67, 6.183], [4.221, 7.451, 11.152], [9.845, 0.08, 10.757], [7.84, 4.884, 12.52], [8.632, 4.352, 11.191], [10.184, 7.227, 12.18], [2.022, 5.938, 6.015], [6.277, 7.185, 8.033], [8.29, 8.526, 10.921], [3.202, 4.806, 6.049], [3.911, 0.792, 6.719], [8.727, 9.536, 7.23], [6.565, 2.483, 9.431], [3.847, 7.892, 7.784], [10.383, 0.168, 12.294], [3.892, 2.138, 5.761], [4.679, 3.568, 7.773], [0.535, 7.675, 8.118], [0.061, 2.708, 6.309], [8.379, 2.756, 11.259], [7.195, 4.681, 5.811], [7.486, 8.92, 6.398], [1.434, 8.998, 8.362], [0.747, 5.16, 5.299], [-0.114, 1.653, 12.85], [3.81, 9.864, 5.938], [0.277, 6.993, 9.621], [7.224, 0.419, 10.945], [7.819, 7.68, 13.393], [3.603, 0.995, 12.207], [7.202, 4.192, 7.349], [10.064, 4.243, 5.96], [2.734, 5.422, 14.138], [3.08, 5.272, 12.545], [5.148, 2.332, 8.701], [7.341, 6.294, 5.75], [0.371, 0.977, 8.565], [4.191, 2.382, 11.573], [2.383, 0.07, 10.173], [2.702, 7.331, 5.426], [9.688, 4.899, 7.412], [8.979, 2.593, 8.385], [5.714, 4.137, 5.333], [1.905, 5.928, 11.617], [3.485, 3.752, 12.127], [8.155, 4.832, 9.698], [9.943, 1.676, 7.434], [4.099, 0.356, 18.078], [5.21, 1.019, 7.714], [3.416, 8.722, 11.759], [9.387, 0.429, 22.805], [0.68, 4.057, 16.912], [9.356, 8.968, 18.998], [0.638, 2.823, 20.789], [2.39, 4.24, 21.27], [0.638, 1.577, 22.377], [7.644, 6.822, 22.38], [3.929, 5.554, 18.39], [5.89, 4.241, 21.27], [9.377, 5.277, 16.79], [7.818, 5.781, 18.188], [9.592, -0.118, 17.389], [-0.027, 6.72, 17.464], [2.446, 4.126, 15.871], [2.228, 1.928, 17.626], [7.649, 8.071, 20.797], [7.897, 5.986, 15.4], [0.64, 5.35, 20.99], [9.391, 9.486, 21.283], [0.641, 8.072, 20.797], [0.696, 2.92, 18.65], [5.585, 4.294, 19.179], [9.394, 8.118, 22.759], [2.389, 8.12, 22.753], [7.639, 1.575, 22.375], [2.387, 2.872, 22.745], [6.062, 3.658, 14.822], [4.154, 8.806, 18.69], [9.388, 2.871, 22.75], [4.138, 0.102, 20.986], [8.067, 3.583, 16.686], [6.07, 9.274, 19.194], [0.887, 9.34, 17.149], [3.674, 8.66, 16.763], [7.431, 3.693, 18.536], [3.392, 7.443, 15.196], [4.141, 5.354, 20.982], [7.802, 8.364, 16.788], [5.887, 2.871, 22.741], [2.533, 4.012, 19.189], [2.387, 9.488, 21.279], [0.883, 7.994, 18.677], [2.394, 5.677, 22.798], [2.638, 6.956, 18.924], [7.641, 0.098, 20.991], [9.463, 4.02, 19.058], [6.568, 9.842, 14.792], [0.116, 0.825, 15.836], [2.389, 0.432, 22.801], [7.886, 0.628, 16.696], [0.637, 0.1, 20.992], [4.136, 2.828, 20.786], [5.889, 9.489, 21.278], [6.077, 2.212, 17.834], [5.891, 5.678, 22.797], [9.747, 4.367, 14.805], [7.645, 2.822, 20.789], [7.642, 5.351, 20.986], [-0.151, 2.372, 14.651], [4.147, 2.323, 18.526], [4.138, 1.578, 22.371], [4.142, 6.824, 22.376], [9.39, 5.676, 22.802], [9.391, 4.238, 21.274], [2.528, 9.167, 14.681], [0.641, 6.823, 22.381], [2.306, 9.441, 19.265], [5.892, 8.12, 22.75], [5.362, 7.003, 18.333], [4.14, 8.076, 20.794], [5.887, 0.431, 22.799], [7.351, 7.725, 18.645], [5.385, 8.173, 10.232], [8.192, 2.376, 14.371], [5.325, 7.299, 14.97], [9.428, 9.617, 13.097], [6.443, 1.578, 15.666], [10.18, 4.809, 11.199], [7.0, 8.095, 15.057], [10.048, 1.329, 18.552], [4.335, 1.112, 15.515], [1.852, 2.635, 14.754], [4.314, 6.376, 12.373], [2.553, 0.142, 16.204], [7.75, 4.331, 14.374], [4.001, 3.801, 17.077]]}, "run_times": ["melt and quench of 2 cells with the learned potential PET-MAD, 64 runs (158 atoms): 1,996 to 6,061 s each on 4 vCPUs (AMD EPYC, Intel Xeon).", "r²SCAN relaxation, 128 runs (158 atoms): 222 to 3,724 s each on 16 vCPUs (AMD EPYC, Intel Xeon).", "HSE06 single point, 4 runs (158 atoms): 370 to 707 s each on 16 vCPUs (AMD EPYC, Intel Xeon)."]}